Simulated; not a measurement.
{"material": "Hf0.25Zr0.75O2 with Sc on 12.5% of the cation sites and compensating vacancies on 3.12% of the O sites, stress-free", "series": ["Fluorite oxides with 4 Sc on cation sites and 2 anion vacancies, in a cell of 32 formula units, stress-free: the host changes", "Hf0.25Zr0.75O2 with 4 X on cation sites and 2 anion vacancies, in a cell of 32 formula units, stress-free: the element X changes", "Hf0.25Zr0.75O2 with 2n Sc on cation sites and n anion vacancies, in a cell of 32 formula units, stress-free: the number n changes"], "method": "Plane-wave PAW DFT in our DFT code, with static nuclei, in a neutral periodic cell of 32 formula units, Zr21Hf7Sc4O62. Structures were searched with the learned potential PET-MAD, which also proposed the steps, and relaxed on r²SCAN+rVV10's forces at the k-point (¼, ¼, ¼). Values in r²SCAN, PBEsol and LDA are each relaxed again in that functional, on its own lattice, and HSE06's are single points on the r²SCAN+rVV10 structures. Energies, gaps and charges are taken on four k-points that include Γ, after a search for lower electronic states, which also tries spin in the main method, and in the others if the gap is narrow. A gap is between the last filled and the first empty level there, a defect's included. The smooth cutoff is centred at 570 eV, or 510 eV in HSE06. The cell's edges are free and its angles held, but for the monoclinic phase's own. The polar phase's long axis is a, its polar and spacer layers alternate along b, and its polar axis is c. Space groups are those of the pure oxides. Each phase was tested for a plateau by relaxing its atoms further, towards 0.001 eV/Å, and then its cell if they moved, and any fall of over 0.5 meV per formula unit was kept. The cations are in one fixed quasi-random arrangement. Coordinations are Hoppe's effective ones, with their weighted bond lengths. PET-MAD tried each compensating vacancy or guest anion on each site in turn, separately in each stress-free phase. With several such vacancies that reaches only a few of their arrangements, so a phase's lowest one may lie several to tens of meV per formula unit under the one that is given. The search for the tetragonal phase leans against forms in which Hf and Zr lose their eighth bond, and of two searches for a sevenfold phase, one that keeps it whole is preferred to one that half collapses. Two cells' levels are lined up by the mean electrostatic potential at their O atoms. There is no vibrational, surface or interface energy.", "known_errors": ["The checks against measurements give mean differences, for r²SCAN+rVV10 unless another method is named. Our marks were set beforehand. A value's is in brackets, and changes between compositions or stresses have to be within 50% of their size, with 80% going the right way.", "The polar phase's lattice constants, against measured ones of HfO2 with Ce, Y or Zr and of ZrO2: 0.6% off on 16 values (mark 1%). This met our marks.", "The HSE06 gap, against a film of Hf0.5Zr0.5O2: 6% too high on 1 value (mark 10%). This met our marks.", "The tetragonal phase's energy over the monoclinic's at 0 K, against the heats of that change in hot HfO2 and ZrO2: 28% too high on 2 values (mark 30%); the change is 98% off. This missed our marks.", "Whether the dopants with which one lab found a high remanent polarisation (Y, La, Sr, Ba, Nd, Sm and Er) favour polar over monoclinic HfO2, at 6.25%, more than those with a low one (Al, Ga, In, Mg, Co and Ni): 42 of 42 pairs go the right way. This met our marks. The order within either group wasn't tested.", "Which way HfO2's phases move with more Y, Sr, Ba, Mg or Ce, against experiment: 5 of 6 go the right way. This met our marks. The wrong one is Mg's.", "Other dopants weren't checked, nor the effects of vacancies or strain.", "VASP's r²SCAN+rVV10 differs by 6% on 23 energies (of 36 meV per formula unit on average).", "In undoped crystals, on 33 energies (of 47 meV per formula unit on average), the differences from the RPA are 6% for r²SCAN+rVV10, 33% for r²SCAN, 13% for PBEsol, 35% for LDA and 50% for HSE06.", "A doped cell's stress-free phases are searched twice, the second time harder. So a lower form may remain.", "Another quasi-random arrangement of the dopants changed 84 energies between phases by 24% on average, and 28 meV per formula unit at most."], "energy_over_the_polar_phase_meV_per_formula_unit": {"monoclinic (P2₁/c)": {"r²SCAN+rVV10": -32.5, "r²SCAN": -48.4, "PBEsol": -48.2, "LDA": -32.4, "HSE06": -59.4, "methods_agree_on_the_sign": "yes"}, "antipolar orthorhombic (Pbca)": {"r²SCAN+rVV10": -7.5, "r²SCAN": -4.8, "PBEsol": -4.3, "LDA": -3.5, "HSE06": -1.0, "methods_agree_on_the_sign": "too close to tell"}, "tetragonal (P4₂/nmc)": {"r²SCAN+rVV10": -3.7, "r²SCAN": 4.4, "PBEsol": -2.6, "LDA": -20.1, "HSE06": 3.7, "methods_agree_on_the_sign": "no"}}, "lowest_of_these": {"r²SCAN+rVV10": "monoclinic", "r²SCAN": "monoclinic", "PBEsol": "monoclinic", "LDA": "monoclinic", "HSE06": "monoclinic"}, "r²SCAN+rVV10_over_the_polar_phase_in_two_other_quasi_random_arrangements_searched_once_meV_per_formula_unit": [{"monoclinic": -31.2, "antipolar": -2.1, "tetragonal": 11.9}, {"monoclinic": -40.5, "antipolar": -0.6, "tetragonal": 5.3}], "changes": {"from": "Hf0.25Zr0.75O2, stress-free", "the monoclinic (P2₁/c) phase's energy over the polar phase's, in meV per formula unit": {"r²SCAN+rVV10": 3.9, "r²SCAN": 4.5, "PBEsol": 6.3, "LDA": 9.3, "HSE06": 4.5, "methods_agree_on_the_sign": "yes"}, "the antipolar orthorhombic (Pbca) phase's energy over the polar phase's, in meV per formula unit": {"r²SCAN+rVV10": 7.8, "r²SCAN": 6.7, "PBEsol": 8.3, "LDA": 11.0, "HSE06": 8.0, "methods_agree_on_the_sign": "yes"}, "the tetragonal (P4₂/nmc) phase's energy over the polar phase's, in meV per formula unit": {"r²SCAN+rVV10": -44.0, "r²SCAN": -38.9, "PBEsol": -40.8, "LDA": -44.7, "HSE06": -39.1, "methods_agree_on_the_sign": "yes"}, "the polar phase's gap, in eV": {"r²SCAN+rVV10": -0.42, "r²SCAN": -0.38, "PBEsol": -0.33, "LDA": -0.29, "HSE06": -0.41, "methods_agree_on_the_sign": "yes"}, "the polar phase's last filled and first empty levels, in eV": {"HSE06": [0.06, -0.34]}}, "phases": {"polar orthorhombic (Pca2₁)": {"search": "PET-MAD relaxed 171 starts, of which 169 kept this phase, and r²SCAN+rVV10 refined 17.", "r²SCAN+rVV10": {"a_b_c_A": [5.226, 5.053, 5.092], "volume_per_cation_site_A3": 33.62, "by_element": {"Sc": {"coordination": 6.2, "bond_A": 2.135, "bader_charge_e": 2.12}, "Zr": {"coordination": 6.6, "bond_A": 2.139, "bader_charge_e": 2.69}, "Hf": {"coordination": 6.5, "bond_A": 2.124, "bader_charge_e": 2.72}, "O": {"coordination": 3.4, "bond_A": 2.136, "bader_charge_e": -1.35}}, "mean_anion_shifts_from_fluorite_A": {"tetragonal_along_a": 0.308, "polar_along_c": 0.216, "antipolar_along_c": 0.213}, "rms_shift_from_the_pure_phase_A": 0.19}, "r²SCAN": {"a_b_c_A": [5.244, 5.064, 5.105]}, "PBEsol": {"a_b_c_A": [5.215, 5.045, 5.083]}, "LDA": {"a_b_c_A": [5.147, 5.015, 5.04]}, "gap_eV": {"r²SCAN+rVV10": 4.07, "r²SCAN": 4.1, "PBEsol": 3.62, "LDA": 3.68, "HSE06": 5.21}, "lowest_sites_found": [{"what": "anion vacancy", "bonded_sites": ["Hf", "Sc", "Zr"], "nearest_dopant_A": 2.0, "nearest_vacancy_A": 5.8}, {"what": "anion vacancy", "bonded_sites": ["Sc", "Zr", "Zr"], "nearest_dopant_A": 2.2, "nearest_vacancy_A": 5.8}]}, "monoclinic (P2₁/c)": {"search": "PET-MAD relaxed 171 starts, of which 171 kept this phase, and r²SCAN+rVV10 refined 18.", "r²SCAN+rVV10": {"a_b_c_A": [5.287, 5.14, 5.191], "angles_deg": [90.0, 90.0, 99.3], "volume_per_cation_site_A3": 34.8, "by_element": {"Sc": {"coordination": 6.2, "bond_A": 2.124, "bader_charge_e": 2.11}, "Zr": {"coordination": 6.6, "bond_A": 2.135, "bader_charge_e": 2.68}, "Hf": {"coordination": 6.5, "bond_A": 2.117, "bader_charge_e": 2.71}, "O": {"coordination": 3.4, "bond_A": 2.131, "bader_charge_e": -1.35}}}, "r²SCAN": {"a_b_c_A": [5.314, 5.159, 5.192], "angles_deg": [90.0, 90.0, 99.5]}, "PBEsol": {"a_b_c_A": [5.285, 5.137, 5.179], "angles_deg": [90.0, 90.0, 99.7]}, "LDA": {"a_b_c_A": [5.232, 5.093, 5.145], "angles_deg": [90.0, 90.0, 99.6]}, "gap_eV": {"r²SCAN+rVV10": 3.89, "r²SCAN": 3.93, "PBEsol": 3.47, "LDA": 3.44, "HSE06": 5.01}, "last_filled_and_first_empty_levels'_shifts_from_the_polar_phase_eV": {"HSE06": [0.01, -0.19]}, "lowest_sites_found": [{"what": "anion vacancy", "bonded_sites": ["Hf", "Sc", "Zr"], "nearest_dopant_A": 2.0, "nearest_vacancy_A": 3.9}, {"what": "anion vacancy", "bonded_sites": ["Hf", "Sc", "Zr"], "nearest_dopant_A": 2.1, "nearest_vacancy_A": 3.9}]}, "antipolar orthorhombic (Pbca)": {"search": "PET-MAD relaxed 171 starts, of which 171 kept this phase, and r²SCAN+rVV10 refined 18.", "r²SCAN+rVV10": {"a_b_c_A": [5.21, 5.034, 5.102], "volume_per_cation_site_A3": 33.45, "by_element": {"Sc": {"coordination": 6.4, "bond_A": 2.14, "bader_charge_e": 2.12}, "Zr": {"coordination": 6.6, "bond_A": 2.141, "bader_charge_e": 2.68}, "Hf": {"coordination": 6.6, "bond_A": 2.121, "bader_charge_e": 2.72}, "O": {"coordination": 3.4, "bond_A": 2.137, "bader_charge_e": -1.35}}}, "r²SCAN": {"a_b_c_A": [5.222, 5.046, 5.115]}, "PBEsol": {"a_b_c_A": [5.2, 5.025, 5.091]}, "LDA": {"a_b_c_A": [5.157, 4.988, 5.049]}, "gap_eV": {"r²SCAN+rVV10": 4.12, "r²SCAN": 4.15, "PBEsol": 3.66, "LDA": 3.64, "HSE06": 5.24}, "last_filled_and_first_empty_levels'_shifts_from_the_polar_phase_eV": {"HSE06": [-0.1, -0.08]}, "lowest_sites_found": [{"what": "anion vacancy", "bonded_sites": ["Sc", "Zr", "Zr"], "nearest_dopant_A": 2.1, "nearest_vacancy_A": 4.7}, {"what": "anion vacancy", "bonded_sites": ["Hf", "Sc", "Zr"], "nearest_dopant_A": 2.0, "nearest_vacancy_A": 4.7}]}, "tetragonal (P4₂/nmc)": {"search": "PET-MAD relaxed 171 starts, of which 171 kept this phase, and r²SCAN+rVV10 refined 18.", "r²SCAN+rVV10": {"a_b_c_A": [5.134, 5.069, 5.066], "volume_per_cation_site_A3": 32.96, "by_element": {"Sc": {"coordination": 6.5, "bond_A": 2.156, "bader_charge_e": 2.13}, "Zr": {"coordination": 7.0, "bond_A": 2.163, "bader_charge_e": 2.7}, "Hf": {"coordination": 6.8, "bond_A": 2.142, "bader_charge_e": 2.73}, "O": {"coordination": 3.5, "bond_A": 2.157, "bader_charge_e": -1.36}}, "rms_shift_from_the_pure_phase_A": 0.15, "share_of_Hf_and_Zr_with_eight_bonds_of_those_that_vacancies_allow": 1}, "r²SCAN": {"a_b_c_A": [5.158, 5.082, 5.079]}, "PBEsol": {"a_b_c_A": [5.118, 5.059, 5.056]}, "LDA": {"a_b_c_A": [5.058, 5.018, 5.015]}, "gap_eV": {"r²SCAN+rVV10": 4.52, "r²SCAN": 4.55, "PBEsol": 3.96, "LDA": 3.88, "HSE06": 5.67}, "last_filled_and_first_empty_levels'_shifts_from_the_polar_phase_eV": {"HSE06": [-0.14, 0.32]}, "lowest_sites_found": [{"what": "anion vacancy", "bonded_sites": ["Hf", "Sc", "Sc", "Zr"], "nearest_dopant_A": 2.1, "nearest_vacancy_A": 5.7}, {"what": "anion vacancy", "bonded_sites": ["Hf", "Sc", "Zr", "Zr"], "nearest_dopant_A": 2.1, "nearest_vacancy_A": 5.7}]}, "non-polar orthorhombic (Pbcn)": {"search": "PET-MAD relaxed 363 starts, of which 130 kept this phase, and r²SCAN+rVV10 refined 13.", "not_found": "In r²SCAN+rVV10 it relaxed to a structure nearer to the tetragonal phase. It ended 0.13 Å rms from the pure tetragonal phase, with 0 atoms over 0.7 Å from its sites, and 7% of the way to the polar phase. That end lies at +4.3 meV per formula unit from the polar phase."}}, "r²SCAN+rVV10_structure_of_the_polar_phase": {"cell_A": [[10.452, 0.0, 0.0], [0.0, 10.107, 0.0], [0.0, 0.0, 10.184]], "fractional_positions": {"Sc": "0.0200 0.0051 0.9993; 0.2278 0.5183 0.2691; 0.5122 0.5103 0.4957; 0.4885 0.7299 0.7299", "Zr": "0.0157 0.0092 0.4948; 0.9883 0.2415 0.2447; 0.0143 0.5012 0.0017; 0.0115 0.5052 0.5044; 0.9839 0.7408 0.2477; 0.9839 0.7453 0.7514; 0.2428 0.0093 0.2488; 0.2349 0.0049 0.7422; 0.2575 0.2364 0.9852; 0.2655 0.2447 0.4988; 0.2370 0.5112 0.7485; 0.2447 0.7381 0.0081; 0.5170 0.0273 0.0250; 0.5136 0.0005 0.5058; 0.4855 0.7389 0.2473; 0.7447 0.0029 0.2539; 0.7654 0.2407 0.5013; 0.7306 0.5098 0.2435; 0.7317 0.5082 0.7469; 0.7647 0.7423 0.9919; 0.7637 0.7390 0.4994", "Hf": "0.9830 0.2369 0.7462; 0.2641 0.7416 0.5010; 0.5104 0.2528 0.2739; 0.4874 0.2447 0.7506; 0.5119 0.5155 0.9925; 0.7285 0.0050 0.7544; 0.7694 0.2423 0.9963", "O": "0.1451 0.1335 0.1204; 0.1202 0.1432 0.3689; 0.1319 0.1439 0.6200; 0.1185 0.1435 0.8688; 0.0975 0.3895 0.1672; 0.1733 0.4076 0.4324; 0.0692 0.4077 0.6812; 0.1863 0.4111 0.9263; 0.1283 0.6371 0.1312; 0.1113 0.6435 0.3803; 0.1346 0.6460 0.6288; 0.1076 0.6372 0.8791; 0.0886 0.8920 0.1659; 0.1819 0.9069 0.4167; 0.0698 0.9061 0.6658; 0.1832 0.8963 0.9062; 0.3916 0.1657 0.1324; 0.3723 0.1116 0.3762; 0.3867 0.1121 0.6276; 0.3686 0.0931 0.8835; 0.4091 0.3610 0.4001; 0.3183 0.3406 0.6767; 0.4241 0.3521 0.9185; 0.3783 0.6082 0.1237; 0.3614 0.6221 0.3712; 0.3795 0.6009 0.6194; 0.3638 0.6388 0.8754; 0.3500 0.8788 0.1208; 0.4246 0.8508 0.4099; 0.3269 0.8479 0.6643; 0.6454 0.1456 0.1330; 0.6206 0.1345 0.3854; 0.6363 0.1419 0.6339; 0.6133 0.1498 0.8851; 0.5587 0.4108 0.1633; 0.6640 0.3866 0.3995; 0.5710 0.4004 0.6668; 0.6797 0.4085 0.9243; 0.6307 0.6466 0.1182; 0.6151 0.6424 0.3679; 0.6341 0.6367 0.6167; 0.6127 0.6442 0.8677; 0.5737 0.9159 0.1876; 0.6827 0.9049 0.4300; 0.5687 0.9045 0.6762; 0.6542 0.9055 0.9304; 0.8917 0.1064 0.1240; 0.8690 0.1090 0.3755; 0.8835 0.1036 0.6236; 0.8607 0.1084 0.8712; 0.8269 0.3486 0.1670; 0.9271 0.3433 0.4210; 0.8228 0.3449 0.6704; 0.9343 0.3379 0.9223; 0.8827 0.6057 0.1236; 0.8611 0.6025 0.3748; 0.8844 0.6101 0.6267; 0.8627 0.6041 0.8747; 0.8209 0.8408 0.1715; 0.9291 0.8446 0.4195; 0.8157 0.8421 0.6797; 0.9237 0.8458 0.9233"}}, "run_times": ["one phase's search with PET-MAD, and its r²SCAN+rVV10 relaxations in our DFT code, 20 runs (94 atoms): 656 to 6,914 s each on 8 vCPUs (AMD EPYC, AMD EPYC 9755, Intel Xeon, Intel Xeon 6975P-C).", "tighter r²SCAN+rVV10 relaxations of the phases in our DFT code, 12 runs (94 atoms): 51 to 77 s each on 8 vCPUs (AMD EPYC 9755).", "r²SCAN+rVV10 single points in our DFT code, with a search for lower electronic states and Bader charges (94 atoms): 1,509 s on 8 vCPUs (AMD EPYC 9755).", "the phases, bands and saddle relaxed again in r²SCAN, in our DFT code, with steps from PET-MAD (94 atoms): 1,626 s on 8 vCPUs (AMD EPYC 9755).", "tighter r²SCAN relaxations of the phases in our DFT code (94 atoms): 228 s on 8 vCPUs (AMD EPYC 9755).", "r²SCAN single points in our DFT code, with a search for lower electronic states (94 atoms): 843 s on 8 vCPUs (AMD EPYC 9755).", "the phases, bands and saddle relaxed again in PBEsol, in our DFT code, with steps from PET-MAD (94 atoms): 1,338 s on 8 vCPUs (AMD EPYC 9755).", "tighter PBEsol relaxations of the phases in our DFT code (94 atoms): 181 s on 8 vCPUs (AMD EPYC 9755).", "PBEsol single points in our DFT code, with a search for lower electronic states (94 atoms): 151 s on 8 vCPUs (AMD EPYC 9755).", "the phases, bands and saddle relaxed again in LDA, in our DFT code, with steps from PET-MAD (94 atoms): 1,502 s on 8 vCPUs (AMD EPYC 9755).", "tighter LDA relaxations of the phases in our DFT code (94 atoms): 186 s on 8 vCPUs (AMD EPYC 9755).", "LDA single points in our DFT code, with a search for lower electronic states (94 atoms): 147 s on 8 vCPUs (AMD EPYC 9755).", "HSE06 single points in our DFT code, with a search for lower electronic states (94 atoms): 62 s on one H100.", "r²SCAN+rVV10 single points in our DFT code, with a search for lower electronic states, 2 runs (94 atoms): 201 to 202 s each on 8 vCPUs (AMD EPYC 9755)."]}